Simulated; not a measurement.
{"subject": "Diffusion of one Ni adatom on Rh(111) under 1.5% of biaxial tension", "series": ["Adatoms on Rh(111) under 1.5% of biaxial tension, in which the adatom changes", "Ni adatoms on Rh(111), under strain, in which the biaxial strain changes"], "substrate": "The cell has Rh₆₄ and one adatom, in 10.85 × 10.85 Å at 60°, and is 22.1 Å high. It was cut from the fcc crystal (a = 3.780 Å in PBEsol), with close-packed rows along x, and its lowest 32 atoms are held. The clean slab was relaxed in each semilocal method, also from one random shake, which found nothing lower by over 0.02 eV. No other reconstruction was tried, whatever the real face does.", "method": {"PBEsol": "Plane-wave PAW in the DFT code, with a cutoff of 420 eV (the middle of a smooth one), 3 × 3 k-points centred on Γ, Gaussian smearing of 0.15 eV extrapolated to zero, and a dipole correction. Spin is collinear, with a free moment. Each site and saddle is converged to 0.03 eV/Å on DFT's own forces, and each saddle's DFT curvature along its path is negative or nearly zero, unless a doubt says otherwise. Forces had an SCF tolerance of 1e-6 eV an atom, which is looser than the default. Each energy had the default, and the program's search for lower electronic states. In a magnetic slab that search keeps the order of the slab's moments.", "r²SCAN+rVV10": "Converged in the same way at its own lattice constant (+0.2%), with a cutoff of 510 eV. Its points began at PBEsol's, and it had no search of its own for other sites or paths.", "RPBE": "Converged in the same way at its own lattice constant (+1.9%), with a cutoff of 420 eV. Its points began at PBEsol's, and it had no search of its own for other sites or paths.", "search": "The learned potential PET-OMat-S v1.0.0, corrected to this case's 9 PBEsol points, proposed the structures. From 6 unlike places it found 2 sites and traced 2 paths between sites, and 4 exchanges with one surface atom, of which DFT followed the lowest if it came within about 0.6 eV of the hops. Every energy here is DFT's, but which sites a saddle joins, and the stability of each point in other directions, rest on that corrected potential. An exchange that DFT didn't follow can still end far below the adatom's lowest site.", "left_out": "The energies have no zero-point or thermal part, and no spin–orbit coupling. The cell is neutral, and the surface has no defects but those named."}, "known_errors": ["No measurement on a strained, capped, alloyed or partly covered metal was compared. Against 87 measured barriers on flat faces, mostly of metals, r²SCAN+rVV10's median error is 26% (0.08 eV), more often too high than too low, which misses our mark of 20%. Between cases that share an adatom or a substrate and differ by over 0.1 eV, it has the right order in 169 of 186 pairs, with a mean error of 47% of the mean difference. The measurements have errors too, and those of different laboratories sometimes differ severalfold. On the 67 that all three have, the median errors are 25% in r²SCAN+rVV10, 26% in PBEsol and 19% in RPBE.", "Against 26 measured adsorption energies of metal atoms, nearly all on metals, r²SCAN+rVV10's median error is 26% (0.53 eV; always guessing the measured median gives 15%), and it binds too strongly in 21. That misses our mark of 10%.", "A harder search from other starts, begun on another potential, was made for 24 random cases of this sort. It changed none of 31 barriers by over 0.03 eV, and 2 more had a value in only one of the searches. Rearranged structures are only met by chance, and it met one over 0.1 eV below the usual search's lowest in 1 of those cases. In one its lowest site was 1.6 eV (20%) higher.", "In 15 random cases on flat metals, two more layers with a finer k-mesh and more vacuum changed barriers by a mean of 0.01 eV (2% of their mean size) and at most 0.03 eV, and adsorption energies by a mean of 0.04 eV (1% or less of their mean size) and at most 0.14 eV. In 1 case the larger cell gave no barrier. In one more the two cells' lowest sites were unlike structures, 2.8 eV apart.", "In 11 random cases on flat metals, a wider cell changed barriers by a mean of 0.01 eV (3% of their mean size) and at most 0.07 eV, and adsorption energies by a mean of 0.04 eV (1% of their mean size) and at most 0.11 eV. In one more the two cells' lowest sites were unlike structures, 1.1 eV apart."], "meanings": "An adsorption energy is from the clean slab and the free atom, and is negative where the atom binds. A barrier for hopping is the highest saddle on the lowest route that was found from the adatom's lowest site to a copy of it, less that site's energy. A structure counts as rearranged, and not as a site, if an atom of the slab has left its place, or if the adatom lies over 2 Å below where it would touch the slab from above (by covalent radii).", "doubts": ["Some of these results are doubtful; see the notes after them."], "energies_eV": {"barrier for hopping, in the easiest direction": {"PBEsol": 0.161, "r²SCAN+rVV10": 0.208, "RPBE": 0.153}, "adsorption energy": {"PBEsol": -4.323, "r²SCAN+rVV10": -3.813, "RPBE": -3.22}}, "agreement_between_methods": ["The barrier for hopping spans 0.055 eV among these 3 methods, or 32% of their mean size.", "The adsorption energy spans 1.103 eV among these 3 methods, or 29% of their mean size.", "They agree on the sign of each energy that more than one of them gives."], "rates_per_second": {"about": "At 25, 100, 250 and 400 °C, for crossing one copy of that saddle from the site that its barrier counts from, by transition-state theory with no tunnelling or recrossing. Every method takes PBEsol's prefactors, which treat the adatom alone, on a held slab, as a quantum harmonic oscillator. The prefactors haven't been checked against measurements, and an error of 0.1 eV in a barrier changes a rate 49-fold at 25 °C and 5.6-fold at 400 °C.", "hopping, in the easiest direction": {"prefactor": "2.8e12, 2.7e12, 2.7e12, 2.7e12 (from vibrations of 3.6, 3.6 and 6.4 THz at the site, and 4.6 and 6.6 THz across the saddle)", "note": "The barrier is under 3 kT from 400 °C in PBEsol and RPBE. The motion is then no longer by separate hops, and the rate is only a scale.", "PBEsol": "5.2e9, 1.8e10, 7.7e10, 1.7e11", "r²SCAN+rVV10": "8.4e8, 4.3e9, 2.7e10, 7.6e10", "RPBE": "7.1e9, 2.4e10, 9.2e10, 2.0e11", "fastest_over_slowest": "8.5, 5.5, 3.4, 2.6"}}, "routes_in_PBEsol": {"barrier for hopping, in the easiest direction": "Routes of this height span the whole plane. On the corrected potential one of them has 2 moves, of 1.6 and 1.6 Å, and advances by (1.4, 2.4) Å."}, "sites_and_saddles_in_PBEsol": {"lowest site": {"place": "an hcp hollow (above an atom of the second layer)", "nearest_neighbours_A": "2 Rh at 2.36, 1 Rh at 2.37", "height_over_the_clean_slab's_outermost_atom_A": 1.71, "most_displaced_atom_of_the_slab": "Rh, by 0.10 Å", "adatom's_Bader_charge_e": 0.17, "adatom's_Hirshfeld_moment_muB": 0.64, "cell's_moment_muB": 1.1, "change_in_the_work_function_eV": -0.31, "atoms_around_the_adatom_A": "Ni 0.00 0.00 0.00; Rh -1.44 0.83 -1.68; Rh 1.44 0.83 -1.68; Rh 0.00 -1.66 -1.68; Rh 0.00 3.13 -1.70; Rh -2.71 -1.57 -1.70; Rh 2.71 -1.57 -1.70; Rh 0.00 0.00 -3.81"}, "saddle of the hop": {"energy_over_the_lowest_site_eV": 0.161, "place": "a bridge", "nearest_neighbours_A": "2 Rh at 2.30", "height_over_the_clean_slab's_outermost_atom_A": 1.77, "most_displaced_atom_of_the_slab": "Rh, by 0.11 Å", "adatom's_Bader_charge_e": 0.16, "adatom's_Hirshfeld_moment_muB": 0.46, "cell's_moment_muB": 0.66, "change_in_the_work_function_eV": -0.33, "adatom's_rough_share_of_the_motion_along_the_path": 0.96, "atoms_around_the_adatom_A": "Ni 0.00 0.00 0.00; Rh 1.47 -0.02 -1.77; Rh -1.47 -0.02 -1.77; Rh 0.00 2.27 -1.72; Rh 0.00 -2.34 -1.72; Rh 0.00 -0.82 -3.89; Rh 2.73 2.33 -1.76; Rh -2.73 2.33 -1.76; Rh 2.72 -2.39 -1.77; Rh -2.73 -2.39 -1.77"}, "other site 1": {"energy_over_the_lowest_site_eV": 0.028, "place": "an fcc hollow (above no atom of the second layer)", "nearest_neighbours_A": "3 Rh at 2.38", "height_over_the_clean_slab's_outermost_atom_A": 1.78, "most_displaced_atom_of_the_slab": "Rh, by 0.06 Å", "adatom's_Bader_charge_e": 0.17, "adatom's_Hirshfeld_moment_muB": 0.41, "cell's_moment_muB": 0.67, "change_in_the_work_function_eV": -0.34, "atoms_around_the_adatom_A": "Ni 0.00 0.00 0.00; Rh 0.00 1.61 -1.75; Rh -1.40 -0.81 -1.75; Rh 1.40 -0.81 -1.75; Rh -2.72 1.57 -1.77; Rh 2.72 1.57 -1.77; Rh 0.00 -3.14 -1.77"}}, "clean_surface": {"work_function_eV": {"PBEsol": 5.25, "r²SCAN+rVV10": 5.15, "RPBE": 4.92}, "top_layer's_d_band_centre_from_the_Fermi_level_eV": {"PBEsol": {"Rh": -1.77}}, "largest_Hirshfeld_moment_of_an_atom_muB": {"PBEsol": 0.0, "r²SCAN+rVV10": 0.61, "RPBE": 0.0}}, "free_atom": {"moment_muB": {"PBEsol": 2.0, "r²SCAN+rVV10": 2.0, "RPBE": 2.0}}, "notes_on_the_results": {"doubts": ["The clean slab is magnetic in r²SCAN+rVV10 (up to 0.61 μB on an atom), but not in PBEsol and RPBE. That magnetism may be an error of the functional, which its values then carry."]}, "run_times": ["r²SCAN+rVV10 relaxation of a bulk metal in the DFT code (1 atoms): 9 s on 8 vCPUs (AMD EPYC).", "r²SCAN+rVV10 relaxation of a clean slab (64 atoms): 1,048 s on 16 vCPUs (AMD EPYC).", "PBEsol relaxation of a bulk metal in the DFT code (1 atoms): 8 s on 8 vCPUs (AMD EPYC).", "PBEsol relaxation of a clean slab, 2 runs (64 atoms): 45 to 231 s each on 16 vCPUs (AMD EPYC).", "search for sites and paths on the learned potential PET-OMat-S v1.0.0 (65 atoms): 82 s on 8 vCPUs (Intel Xeon).", "PBEsol single points that steer the search in the DFT code, 2 runs (65 atoms): 13 to 14 s each on one H100.", "search for sites and paths on the learned potential PET-OMat-S v1.0.0, corrected to the DFT points so far, 2 runs (65 atoms): 76 to 97 s each on 8 vCPUs (AMD EPYC, Intel Xeon).", "PBEsol points that settle a minimum, and its search for lower states, in the DFT code, 2 runs (65 atoms): 26 to 28 s each on one H100.", "PBEsol points that settle a saddle, and its search for lower states, in the DFT code (65 atoms): 48 s on one H100.", "PBEsol single point of a clean slab, with the search for lower states, in the DFT code (64 atoms): 349 s on 16 vCPUs (AMD EPYC).", "PBEsol states of a free atom in the DFT code (1 atoms): 58 s on 8 vCPUs (AMD EPYC).", "PBEsol single points for the adatom's vibrations in the DFT code, 2 runs (65 atoms): 31 to 35 s each on one H100.", "r²SCAN+rVV10 single point of a clean slab, with the search for lower states, in the DFT code (64 atoms): 27 s on one H100.", "r²SCAN+rVV10 states of a free atom in the DFT code (1 atoms): 150 s on 8 vCPUs (AMD EPYC).", "r²SCAN+rVV10 points that settle a minimum, and its search for lower states, in the DFT code, 2 runs (65 atoms): 41 to 44 s each on one H100.", "r²SCAN+rVV10 points that settle a saddle, and its search for lower states, in the DFT code (65 atoms): 78 s on one H100.", "RPBE relaxation of a bulk metal in the DFT code (1 atoms): 8 s on 8 vCPUs (AMD EPYC).", "RPBE relaxation of a clean slab, 2 runs (64 atoms): 99 to 370 s each on 16 vCPUs (AMD EPYC, Intel Xeon).", "RPBE single point of a clean slab, with the search for lower states, in the DFT code (64 atoms): 243 s on 16 vCPUs (AMD EPYC).", "RPBE states of a free atom in the DFT code (1 atoms): 18 s on 8 vCPUs (AMD EPYC).", "RPBE points that settle a minimum, and its search for lower states, in the DFT code, 2 runs (65 atoms): 31 to 33 s each on one H100.", "RPBE points that settle a saddle, and its search for lower states, in the DFT code (65 atoms): 38 s on one H100."]}